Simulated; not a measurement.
{"formula": "BaLaAuO3", "space_group": "Cmcm", "property": "Bader charges", "method": {"name": "r²SCAN, with Bader's analysis of the density", "program": "our DFT code", "known_error": "In our tests on over 100 crystals, our DFT code's and VASP's mean charges of an element differed by 0.01 e in the median, and by about 0.3 e at most, in perchlorates, where our DFT code's match a calculation with all the electrons."}, "notes": ["Sites are numbered by element in the order of the structure's list, and are given only where an element's atoms differ by 0.05 e or more.", "A Bader charge is not an oxidation state: in a salt it's usually smaller, and in an alloy it also counts how the atoms share the space.", "Our own script averages the atoms' charges, and gives any maximum of the density on a bond between two like atoms of a non-metal or metalloid to those atoms.", "The values leave out spin–orbit coupling.", "The remaining notes are on the crystal's structure and ground state.", "In our tests on compounds of Rh, Ir, Pd, Pt or Au with oxygen or a halogen, the gap in r²SCAN was typically 30 to 50% narrower than HSE06's, which may itself be too wide.", "With spin–orbit coupling a gap in r²SCAN is usually too narrow, so it needn't be nearer the real one than the gap without."], "structure": {"cell": {"a": 3.993, "b": 13.954, "c": 8.786}, "sites": [["Ba", "4c", 0, 0.3153, 0.25], ["La", "4a", 0, 0, 0], ["Au", "4c", 0, 0.6142, 0.25], ["O", "4c", 0, 0.929, 0.25], ["O", "8f", 0, 0.3895, 0.5227]], "relaxed_in": "r²SCAN", "starting_structure": "a calculated one from the Open Quantum Materials Database"}, "values": {"mean_charges_e": {"Ba": 1.54, "La": 2.1, "Au": 0.18, "O": -1.27}, "charges_of_unlike_sites_e": {"O1": -1.37, "O2": -1.22}, "mean_basin_volumes_Å3": {"Ba": 27.5, "La": 18.9, "Au": 26.6, "O": 16.5}}, "ground_state": {"method": "r²SCAN", "program": "our DFT code", "energy_above_hull_meV_per_atom": 70, "magnetic_order": "none"}, "run_times": {"this_property": ["Our DFT code, r²SCAN single point with Bader charges (12 atoms, 192 k-points): 32 s on 4 vCPUs (AMD EPYC)."]}}